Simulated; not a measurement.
{"formula": "ScB12", "space_group": "Fm-3m", "property": "Raman spectrum", "method": {"name": "harmonic modes at Γ, from force constants by perturbation theory in r²SCAN", "program": "The DFT code, with our own scripts for the modes and their symmetries", "known_error": "In our tests on 8 metals, half of 23 measured Raman lines were met within 2.1%, but three were 13 to 15% off."}, "notes": ["The lines' areas aren't calculated.", "The k-points can move a metal's low modes far: in our tests a denser mesh raised one by half in one metal, and made a large imaginary one real in another."], "caution": "Some of these results are doubtful; see the notes after them.", "values": {"lines_allowed_by_symmetry": 5, "strongest_line_cm-1": null, "strongest_line_percent_of_area": null, "strongest_line_efficiency_1e-9_per_cm_per_sr": null, "total_efficiency_1e-9_per_cm_per_sr": null, "lines": [{"frequency_cm-1": 660, "symmetry": "Eg", "kinetic_energy_and_motion": "B 100%"}, {"frequency_cm-1": 821, "symmetry": "T2g", "kinetic_energy_and_motion": "B 100%; stretches B–B"}, {"frequency_cm-1": 1023, "symmetry": "Eg", "kinetic_energy_and_motion": "B 100%; stretches B–B"}, {"frequency_cm-1": 1075, "symmetry": "A1g", "kinetic_energy_and_motion": "B 100%; stretches B–B"}, {"frequency_cm-1": 1110, "symmetry": "T2g", "kinetic_energy_and_motion": "B 100%; stretches B–B"}], "optical_modes_by_where_symmetry_allows_them": {"Raman": "A1g + 2Eg + 2T2g", "infrared": "3T1u", "neither Raman nor infrared": "A2g + A2u + Eu + 2T1g + 2T2u"}}, "structure": {"cell": {"a": 7.4}, "sites": [["Sc", "4a", 0, 0, 0], ["B", "48i", 0.5, 0.1693, 0.1693]], "relaxed_in": "r²SCAN", "starting_structure": "a measured one from the Crystallography Open Database"}, "ground_state": {"method": "r²SCAN", "program": "dft", "energy_above_hull_meV_per_atom": 0, "magnetic_order": "none"}, "notes_on_the_results": {"notes": ["In r²SCAN the crystal has no gap, so any laser would be in resonance.", "The lowest frequency is too near zero to tell whether the crystal would distort, since for such a vibration a real one under 60 cm⁻¹ can't be told from an imaginary one.", "An imaginary mode, T2u at 48i cm⁻¹, isn't Raman-active, and so isn't among the lines.", "Its harmonic spectrum, by frozen waves, leaves it unsettled whether any mode is imaginary. The lowest came out at 52i cm⁻¹ at Γ."]}, "run_times": {"this_property": ["r²SCAN DFPT Γ-point phonons with their ground state (13 atoms, 1,024 k-points): 75 s on 16 vCPUs (AMD EPYC)."]}}